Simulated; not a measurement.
{"formula": "CaZnAl3", "space_group": "I-4m2", "property": "relaxed structure and formation energy", "method": {"name": "r²SCAN", "program": "dft", "known_error": "On alloys and other crystals with few anions or none in our tests, it missed measured formation enthalpies by 0.05 eV per atom and volumes by 1.5% on average. Its competing phases and elements may have used any of our builds. Put on one zero, their energies agreed within 0.13 meV per atom in nine of ten, but about one magnetic run in fifty ended in another state."}, "notes": ["A learned potential took the relaxation's first steps, and DFT finished it. No distortion of lower symmetry was looked for, except any that an order of spins or orbitals brings, so the crystal may be unstable against one.", "The hull is built from a list of measured and predicted phases of these elements, in the same method. Most of those were relaxed by a learned potential and then loosely by DFT, which in a few left the potential's cell as it was.", "The states at the Fermi level are averaged over about 0.1 eV.", "A label such as Al1 counts that element's sites, in the structure's order.", "The formation energy is relative to fcc Ca, hcp Zn and fcc Al."], "values": {"formation_energy_eV_per_atom": -0.254, "energy_above_hull_meV_per_atom": 60, "cohesive_energy_eV_per_atom": 3.12, "band_gap_eV": 0.0, "states_at_fermi_level_per_eV_per_atom": 0.19, "unenhanced_sommerfeld_coefficient_mJ_per_K2_per_mol_of_atoms": 0.45, "density_g_per_cm3": 3.07, "volume_Å3_per_atom": 20.17, "magnetic_order": "none", "dimensions_of_bonding": 3, "is_polar": false, "nearest_neighbours_Å": {"Al–Al": 2.56, "Zn–Al": 2.62, "Ca–Al": 3.25}, "neighbours": {"Ca": "12 Al (8 at 3.25 and 4 at 3.53 Å) and 4 Zn at 3.53 Å", "Zn": "8 Al (4 at 2.62 and 4 at 2.98 Å) and 4 Ca at 3.53 Å [distorted cuboctahedron]", "Al1": "4 Al at 2.62 Å, 4 Zn at 2.98 Å and 4 Ca at 3.53 Å [distorted cuboctahedron]", "Al2": "3 Al (1 at 2.56 and 2 at 2.62 Å), 2 Zn at 2.62 Å and 4 Ca at 3.25 Å"}, "lowest_mixture_of_other_formulas": [{"formula": "Ca2ZnAl7", "space_group": "P4mm", "share_of_atoms": 0.667, "formation_energy_eV_per_atom": -0.268, "structure_is_by_analogy": true}, {"formula": "CaZn2Al2", "space_group": "I4/mmm", "share_of_atoms": 0.333, "formation_energy_eV_per_atom": -0.338, "structure_is_from": "the Materials Project"}], "energy_above_that_mixture_meV_per_atom": 37}, "structure": {"cell": {"a": 4.219, "c": 11.332}, "sites": [["Ca", "2a", 0, 0, 0], ["Zn", "2c", 0, 0.5, 0.25], ["Al", "2d", 0, 0.5, 0.75], ["Al", "4e", 0, 0, 0.3869]], "relaxed_in": "r²SCAN", "before_relaxation": {"source": "a calculated one from the Open Quantum Materials Database", "space_group": "I-4m2", "cell": {"a": 4.23, "c": 11.344}, "sites": [["Ca", "2a", 0, 0, 0], ["Zn", "2c", 0, 0.5, 0.25], ["Al", "2d", 0, 0.5, 0.75], ["Al", "4e", 0, 0, 0.3872]]}}, "notes_on_the_results": {"notes": ["The crystal lies 60 meV per atom above another structure of this formula, one from OQMD in space group I4mm. That structure has a formation energy of −0.314 eV per atom and 19.7 Å³ per atom, and is listed with 5 atoms in its primitive cell. On its own mesh of k-points, that structure's gap is zero in r²SCAN.", "No moments survive from a start with parallel spins."]}, "run_times": {"relaxation_and_ground_state": ["The learned potential PET-MAD, first guess at the structure, which DFT may not use (5 atoms): 17 s on 4 vCPUs (AMD EPYC).", "r²SCAN single point, 4 runs (5 atoms): from 5 s (400 k-points, light settings) to 9 s (864 k-points) on 4 vCPUs (Intel Xeon), summing to 31 s.", "r²SCAN relaxation, 2 runs (5 atoms): 9 s (400 k-points, 6 steps) and 11 s (864 k-points, 4 steps) on 4 vCPUs (Intel Xeon).", "r²SCAN single point with band energies (5 atoms, 512 k-points, bands at 187 k-points): 18 s on 4 vCPUs (Intel Xeon).", "Together these used 5.7 vCPU-minutes."]}}